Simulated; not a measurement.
{"material": "amorphous B₆₁Si₂₄H₁₅ at 1.886 g/cm³", "family": "covalent amorphous films", "design": {"base": "B", "second": "H", "second_percent": 15, "third": "Si", "third_percent": 24, "fourth": null, "fourth_percent": 0, "packing": 83}, "nominal_atomic_percent": {"B": 61.0, "H": 15.0, "Si": 24.0}, "method": "One cell of this glass, which learned potentials quenched from the melt and DFT then relaxed. One cell's values scatter about the glass's. Springs hindered gas molecules from forming while it was hot, and where there is Si they also hinder any O from bonding to C or H. The density is an input. So fast a quench leaves far more dangling bonds than a real film has, and the composition may really crystallise or unmix. VASP then calculated the cells in r²SCAN+rVV10 at one k-point, without spin. A cell counts as relaxed if no force is over 0.15 eV/Å. A learned potential proposes how the ions follow a strain or a field, and directions in which it slides are pinned. That can leave one cell's modulus a fifth too high. The moduli are Voigt's averages, an upper bound. Neighbours are counted within 0.4 Å of the sum of their covalent radii but not across four-membered rings, and their means are over the atoms other than hydrogen. The mean bond length averages each kind of bond's median, and leaves out bonds to hydrogen. The formation energy is from the elements' crystals and molecules, whose runs had their own cutoff and k-meshes, with no correction. The electrons' responses are plain r²SCAN's. The spectrum is of independent electrons on a finer mesh, with the empty bands raised by HSE06's shift. The index is at 633 nm, from ε∞ in a finite field, with that spectrum's dispersion. A defect's absorption can pull a cell's index below √ε∞.", "check_against_measurements": {"summary": "Against measurements on deposited films, at their measured densities, this method's mean error, and its root-mean-square error in a change, were: Young's modulus 15% high and 31% (9 cases, and 4 with no value); index 31% high and 76% (10 cases, and 7 with no value); dielectric constant κ 4% low and 23% (13 cases, and 1 with no value). Over amorphous materials of all sorts, they were 1% high and 2% for 50 bond lengths, and 1% high and 13% for 53 coordination numbers. The index did no better than predicting no change. No formation energy or thermal conductivity was compared.", "properties": {"Young's modulus": {"bar": "missed, with an error in a change of 31%, against a bar of 22% and 143% for predicting no change", "least_change_taken_as_resolved": "37%"}, "dielectric constant κ": {"bar": "missed, with an error in a change of 23%, against a bar of 15% and 40% for predicting no change", "least_change_taken_as_resolved": "27%"}, "mean bond length": {"bar": "missed, with an error in a change of 2.7% among films, against a bar of 2% and 22% for predicting no change", "least_change_taken_as_resolved": "4%"}, "mean coordination number": {"bar": "missed, with an error in a change of 13% (15% among films), against a bar of 10% and 69% for predicting no change", "least_change_taken_as_resolved": "17%"}}, "failed": {"refractive index": "an error in a change of 76%, against a bar of 3.5% and 18% for predicting no change"}}, "atoms_in_the_cell": {"B": 69, "H": 17, "Si": 27}, "density_g_per_cm3": 1.886, "youngs_modulus_gpa": 126.41, "mean_coordination": 5.427, "mean_bond_length_angstrom": 1.905, "formation_energy_ev_per_atom": 0.181, "pressure_gpa": -0.931, "bulk_modulus_gpa": 76.472, "shear_modulus_gpa": 51.617, "failures": [], "structure_from_the_learned_potential": {"cubic_cell_side_angstrom": 11.023, "positions_angstrom": {"B": [[4.809, 7.598, 7.826], [9.182, 8.656, 6.026], [1.415, 0.58, 1.641], [10.299, 8.841, 4.706], [9.701, 8.633, 7.659], [6.267, 7.606, 6.685], [2.218, 2.163, 4.422], [10.86, 9.522, 6.481], [1.254, 7.018, 5.993], [9.483, 7.243, 5.034], [4.974, 6.605, 6.139], [6.745, 4.99, 7.961], [8.257, 4.029, 4.485], [1.89, 8.495, 1.679], [7.59, 3.368, 2.973], [1.279, 8.133, 10.97], [0.275, 8.306, 1.381], [6.988, 2.827, 4.559], [1.028, 8.748, 5.264], [0.186, 7.33, 4.523], [9.545, 1.53, 5.18], [4.874, 4.77, 8.384], [1.874, 3.261, 5.749], [3.261, 9.345, 1.093], [0.503, 0.179, 9.889], [6.574, 5.979, 6.225], [5.639, 7.24, 9.562], [2.101, 10.649, 9.442], [4.586, 1.04, 5.693], [5.794, 5.475, 9.647], [8.944, 0.853, 3.624], [3.249, 10.385, 10.729], [1.07, 7.044, 7.953], [7.612, 6.617, 7.433], [3.26, 3.512, 4.779], [7.347, 1.612, 3.26], [3.955, 1.961, 4.282], [10.701, 6.173, 5.654], [10.229, 10.121, 10.524], [8.305, 2.784, 5.772], [1.714, 1.497, 6.018], [10.931, 5.888, 7.293], [2.231, 10.099, 2.386], [2.716, 2.618, 7.009], [10.155, 2.16, 3.574], [7.791, 1.286, 4.964], [8.8, 2.19, 2.404], [10.372, 7.123, 8.338], [2.424, 8.985, 10.018], [3.13, 0.833, 6.75], [4.29, 6.308, 9.06], [0.3, 8.625, 8.181], [4.046, 5.882, 7.389], [3.049, 0.066, 1.239], [2.973, 0.64, 5.044], [10.159, 9.639, 1.208], [9.309, 6.972, 6.9], [0.517, 10.124, 2.049], [3.228, 10.953, 8.141], [9.755, 3.263, 4.903], [7.146, 6.424, 9.1], [5.33, 4.881, 6.689], [1.489, 8.471, 6.934], [6.649, 7.899, 8.317], [10.949, 0.34, 0.568], [10.499, 8.413, 10.952], [0.643, 9.382, 9.652], [9.326, 3.658, 3.208], [1.933, 0.74, 10.922]], "H": [[2.168, 6.377, 5.612], [9.2, 10.364, 9.982], [4.414, 6.878, 5.129], [9.882, 4.545, 2.609], [2.283, 7.475, 2.442], [7.092, 8.955, 8.644], [2.925, 5.681, 7.125], [6.925, 4.014, 2.218], [4.318, 8.856, 1.323], [8.962, 9.212, 8.372], [6.482, 0.998, 2.714], [5.919, 4.88, 10.672], [4.488, 1.821, 3.227], [5.546, 7.949, 10.512], [8.095, 6.463, 9.959], [3.335, 4.56, 4.2], [3.781, 8.989, 4.52]], "Si": [[8.009, 5.902, 4.892], [5.235, 3.137, 5.499], [9.814, 6.682, 10.177], [2.56, 9.822, 4.341], [9.743, 10.069, 3.138], [4.801, 10.875, 9.488], [0.692, 6.834, 2.677], [6.438, 0.179, 5.923], [8.379, 1.707, 9.349], [10.571, 1.384, 8.525], [1.058, 4.538, 1.968], [3.233, 8.95, 7.921], [2.736, 2.604, 10.583], [3.649, 3.251, 8.618], [0.155, 4.235, 5.865], [6.791, 0.236, 8.379], [10.455, 4.341, 10.644], [4.778, 1.531, 7.684], [1.012, 2.188, 2.866], [8.106, 3.45, 7.753], [4.474, 1.242, 0.458], [2.329, 6.78, 9.59], [10.906, 0.59, 6.399], [9.522, 1.969, 0.514], [7.229, 9.095, 5.883], [1.813, 4.738, 10.881], [10.38, 3.832, 8.28]]}}, "structure_relaxed_by_dft": {"cubic_cell_side_angstrom": 11.023, "positions_angstrom": {"B": [[4.809, 7.575, 7.795], [9.208, 8.658, 6.038], [1.397, 0.645, 1.644], [10.295, 8.819, 4.665], [9.727, 8.648, 7.646], [6.266, 7.58, 6.655], [2.241, 2.16, 4.438], [10.871, 9.517, 6.458], [1.239, 7.008, 5.978], [9.493, 7.262, 4.983], [4.955, 6.572, 6.12], [6.719, 4.956, 7.949], [8.305, 4.051, 4.532], [1.708, 8.576, 1.76], [7.632, 3.432, 2.999], [1.463, 8.156, 10.998], [0.247, 8.005, 1.239], [7.019, 2.845, 4.558], [1.043, 8.732, 5.285], [0.159, 7.346, 4.459], [9.564, 1.536, 5.161], [4.833, 4.753, 8.378], [1.903, 3.249, 5.776], [3.064, 9.278, 0.935], [0.431, 0.185, 9.88], [6.562, 5.954, 6.197], [5.658, 7.225, 9.557], [2.009, 10.744, 9.457], [4.611, 1.019, 5.697], [5.781, 5.459, 9.637], [8.978, 0.884, 3.584], [3.168, 10.504, 10.728], [1.117, 7.088, 8.059], [7.626, 6.578, 7.409], [3.279, 3.533, 4.812], [7.376, 1.668, 3.236], [3.982, 1.978, 4.296], [10.728, 6.175, 5.615], [10.217, 10.135, 10.619], [8.334, 2.763, 5.77], [1.701, 1.491, 5.988], [0.062, 6.071, 7.151], [2.168, 10.13, 2.387], [2.652, 2.573, 7.111], [10.182, 2.193, 3.581], [7.807, 1.285, 4.923], [8.834, 2.258, 2.399], [10.422, 7.123, 8.344], [2.505, 9.112, 9.974], [3.123, 0.767, 6.718], [4.281, 6.297, 9.066], [0.314, 8.606, 8.243], [4.023, 5.894, 7.38], [3.009, 0.069, 1.247], [2.989, 0.647, 5.02], [10.131, 9.478, 1.257], [9.342, 6.971, 6.866], [0.49, 10.281, 2.09], [3.127, 0.001, 8.161], [9.8, 3.275, 4.924], [7.155, 6.393, 9.069], [5.288, 4.876, 6.682], [1.533, 8.488, 6.945], [6.639, 7.882, 8.29], [10.992, 0.459, 0.54], [10.478, 8.437, 10.913], [0.665, 9.41, 9.676], [9.377, 3.706, 3.24], [1.795, 0.788, 10.908]], "H": [[2.163, 6.371, 5.604], [9.168, 10.398, 10.099], [4.425, 6.828, 5.087], [9.944, 4.605, 2.644], [2.217, 7.611, 2.566], [7.082, 8.955, 8.594], [2.9, 5.663, 7.129], [6.975, 4.106, 2.263], [4.091, 8.716, 1.168], [8.977, 9.206, 8.373], [6.514, 1.077, 2.66], [5.896, 4.884, 10.678], [4.54, 1.865, 3.251], [5.583, 7.92, 10.524], [8.078, 6.433, 9.971], [3.352, 4.574, 4.209], [3.808, 8.963, 4.442]], "Si": [[8.022, 5.912, 4.926], [5.267, 3.149, 5.48], [9.794, 6.658, 10.157], [2.572, 9.8, 4.344], [9.716, 10.038, 3.118], [4.734, 10.897, 9.422], [0.726, 6.753, 2.674], [6.458, 0.174, 5.881], [8.404, 1.656, 9.371], [10.532, 1.308, 8.489], [1.244, 4.492, 2.021], [3.287, 8.925, 7.988], [2.817, 2.51, 10.683], [3.548, 3.284, 8.678], [0.177, 4.199, 6.001], [6.774, 0.338, 8.342], [10.429, 4.28, 10.572], [4.721, 1.614, 7.669], [1.033, 2.184, 2.904], [8.054, 3.4, 7.741], [4.598, 1.155, 0.561], [2.331, 6.674, 9.717], [10.905, 0.566, 6.354], [9.512, 2.021, 0.51], [7.257, 9.098, 5.967], [1.772, 4.609, 10.852], [10.367, 3.678, 8.261]]}}, "run_times": ["melt and quenches on learned NEPs in LAMMPS, and an anneal on PET-MAD-S 1.6, 6 runs (113 to 114 atoms): 7,537 to 7,847 s each on 4 vCPUs (AMD EPYC).", "r²SCAN+rVV10 relaxation in VASP, 6 runs (113 to 114 atoms): 432 to 885 s each on 16 vCPUs (AMD EPYC, Intel Xeon).", "r²SCAN response to a field in VASP, 4 runs (113 atoms): 1,053 to 2,085 s each on 16 vCPUs (AMD EPYC, Intel Xeon).", "r²SCAN+rVV10 force constants in VASP, 3 runs (113 atoms): 537 to 912 s each on 16 vCPUs (AMD EPYC).", "r²SCAN+rVV10 elastic constants in VASP, 6 runs (113 to 114 atoms): 506 to 4,805 s each on 16 vCPUs (AMD EPYC, Intel Xeon).", "HSE06 levels in VASP, 4 runs (113 atoms): 57 to 208 s each on 16 vCPUs (AMD EPYC, Intel Xeon).", "r²SCAN optical spectrum in VASP, 4 runs (113 atoms): 275 to 368 s each on 16 vCPUs (AMD EPYC).", "r²SCAN response to a field in VASP (again, by damped steps, as the Born charges had missed their sum rule) (113 atoms): 1,843 s on 16 vCPUs (Intel Xeon).", "r²SCAN+rVV10 force constants in VASP, with no result: 218 s on 16 vCPUs (Intel Xeon).", "r²SCAN response to a field in VASP (again, by damped steps, as the Born charges had missed their sum rule), with no result: 6,126 s on 16 vCPUs (AMD EPYC)."]}